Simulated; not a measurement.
{"formula": "Ca6Si2N", "space_group": "Fm-3m", "property": "orbital make-up of the electronic states", "method": {"name": "r²SCAN, with Löwdin's projections of the states", "program": "our DFT code", "known_error": "In our tests on 61 crystals, our DFT code and VASP agreed within 0.05 eV on a centre and 1 point on a share nine times in ten, but another choice of orbitals often changes a share by 10 to 60% of itself, and typically moves a centre by 0.1 eV, or by 0.3 for an early metal's d and 0.7 for a metal's p."}, "notes": ["Our DFT code projects the states on free atoms' orbitals, made orthogonal by Löwdin's method, and our own script averages over energy, so counts and shares are approximate.", "A shell's centre is the mean energy of the middle 80% of its filled states, over all its element's atoms, and its marks are the means around their 10% and 90% points. Its count includes its share of the bonds, so a formally empty shell has one too.", "What a shell has below the lowest energy that is counted, as in the 2s bands of N, O and F, is left out, so its count can be short.", "Energies are from the valence-band top, and states are counted down to −12 eV. A shell may have gaps between its marks, so its centre is a mean and needn't be a level. Weight in a distant band can pull a mark far out, and the centre too.", "The shares of the highest filled and the lowest empty state are means over any states that are degenerate with them. Those within 0.3 eV can differ, since a flatter band nearby can outweigh that state.", "The rest of the states lies in shells that aren't named, such as most elements' outer s, or in no orbital, as between the atoms. At the lowest empty state it is so large that the named shells are a poor description. Most metals' empty p shells aren't projected on, so their neighbours' counts and shares take in part of that weight.", "The empty d shell of Ca is projected on for the shares, and not for the counts.", "The d shell of Ca is wide enough to take in part of the neighbours' states, so its weight in the filled states can be too high.", "The remaining notes are on the crystal's structure and ground state.", "r²SCAN can choose the wrong magnetic order, or give one to a crystal that really has none."], "structure": {"cell": {"a": 9.601}, "sites": [["Ca", "24e", 0.2413, 0, 0], ["Si", "8c", 0.25, 0.25, 0.25], ["N", "4a", 0, 0, 0]], "relaxed_in": "r²SCAN", "starting_structure": "a calculated one from the Alexandria database"}, "values": {"filled_shells": {"Si 3p": {"electrons_per_atom": 4.4, "centre_eV": -1.09, "lower_mark_eV": -2.2, "upper_mark_eV": -0.4}, "N 2p": {"electrons_per_atom": 4.9, "centre_eV": -2.78, "lower_mark_eV": -3.2, "upper_mark_eV": -1.6}}, "shares_within_0.3_eV_of_the_valence_band_top_percent": {"Si 3p": 68, "Ca 3d": 24, "the rest": 7}, "shares_within_0.3_eV_of_the_conduction_band_bottom_percent": {"Ca 3d": 51, "Si 3p": 7, "N 2p": 3, "the rest": 39}, "shares_of_the_highest_filled_state_percent": {"Si 3p": 82, "Ca 3d": 7, "N 2p": 1, "the rest": 10}, "shares_of_the_lowest_empty_state_percent": {"Ca 3d": 46, "N 2p": 4, "Si 3p": 4, "the rest": 45}}, "ground_state": {"method": "r²SCAN", "program": "our DFT code", "energy_above_hull_meV_per_atom": 25, "magnetic_order": "antiferromagnetic"}, "notes_on_the_results": {"notes": ["The remaining notes are on the crystal's structure and ground state.", "Each spin is spread over several atoms or lies between them. The spin density's absolute value adds up to 0.96 μB per formula unit, and the moments within atomic spheres, without their signs, to 0.15. The state that counts as parallel spins has a net moment of 1.00 μB per formula unit."]}, "run_times": {"this_property": ["Our DFT code, r²SCAN single point with density of states, 2 runs (18 atoms, 6×6×6 k-mesh, 10×10×10 k-mesh for the density of states, spin-polarised): 2.4 to 2.9 min each on 16 vCPUs (Intel Xeon).", "Of these, the runs added for the analysis of the shells (methods run: r²SCAN) used 38 vCPU-minutes.", "Of these, the runs added for the analysis of the band edges (methods run: r²SCAN) used 46 vCPU-minutes.", "A calculation may also rest on runs that weren't added for it."]}}